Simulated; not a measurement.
{"formula": "Fe3Te2Se", "space_group": "Cmm2", "property": "refractive index and optical absorption", "method": {"name": "r²SCAN+rVV10 by independent particles, moved to HSE06's gap, without excitons, local fields, phonons or spin–orbit coupling", "program": "dft", "known_error": "We have no test on magnets, and in our tests on 54 other crystals with direct gaps over 1.2 eV, it missed the refractive index measured below the gap by 3% on average."}, "notes": ["HSE06 can open a false gap in a magnetic chalcogenide, pnictide or intermetallic compound of V, Cr, Fe, Co or Ni that is really a metal, or make a real gap far too wide: in one of our tests three times the measured one.", "The onsets share the error of HSE06's gap. In our tests on 44 magnetic insulators of 3d metals, HSE06 missed the measured gap, mostly an edge of absorption, by 0.7 eV on average, and was usually too wide.", "The remaining notes are on the crystal's structure and ground state.", "In square sheets of Fe in tetrahedra, r²SCAN gives moments that are too large, and often a gap. Real crystals with such sheets are mostly metals, with smaller moments or, as in FeSe and LiFeAs, no magnetic order.", "r²SCAN+rVV10 can choose the wrong magnetic order, or give one to a crystal that really has none."], "caution": "Some of these results are doubtful; see the notes after them.", "values": {"refractive_index_at_long_wavelengths": 3.3, "electronic_permittivity": 10.9, "refractive_index_at_589_nm": 4.61, "refractive_index_at_589_nm_by_polarisation": {"along a": 5.82, "along b": 4.34, "along c": 3.38}, "birefringence_at_long_wavelengths": 0.717, "birefringence_at_589_nm": 2.442, "abbe_number": null, "onset_of_direct_absorption_at_1_per_μm_eV": 1.37, "onset_above_band_gap_eV": 0.27, "onset_of_direct_absorption_at_10_per_μm_eV": 1.97, "direct_absorption_at_589_nm_per_μm": 19, "efficiency_of_an_ideal_solar_cell_0.5_μm_thick_by_direct_absorption_percent": 27.0}, "structure": {"cell": {"a": 5.462, "b": 5.805, "c": 17.934}, "sites": [["Fe", "4c", 0.25, 0.25, 0], ["Fe", "4c", 0.25, 0.25, 0.3255], ["Fe", "4c", 0.25, 0.25, 0.651], ["Te", "2a", 0, 0, 0.2318], ["Te", "2a", 0, 0, 0.5575], ["Te", "2a", 0, 0, 0.9062], ["Te", "2b", 0, 0.5, 0.7448], ["Se", "2b", 0, 0.5, 0.0777], ["Se", "2b", 0, 0.5, 0.4032]], "relaxed_in": "r²SCAN+rVV10", "starting_structure": "a calculated one from the Materials Project"}, "ground_state": {"method": "r²SCAN+rVV10", "program": "dft", "energy_above_hull_meV_per_atom": 1, "magnetic_order": "antiferromagnetic"}, "notes_on_the_results": {"notes": ["Every transition is moved up by 0.70 eV, which makes the least direct gap 1.09 eV, as in HSE06. That is also its band gap.", "The transition across r²SCAN+rVV10's least direct gap is forbidden or nearly so: its Kane energy 2|p|²/m is under 0.01 eV. The first transition at that point whose mean Kane energy is 1 eV or more lies 1.47 eV higher.", "Some polarisation reaches 1 per μm at 1.15 eV, and at 1.51 eV all of them do, a spread of 0.35 eV. By axis, it is first reached at 1.15 eV along a, 1.44 eV along b and 1.51 eV along c. In between, the strongest absorption falls back to 1.1 per μm, at 1.27 eV.", "Up to 8 eV, the mean ε₂, smoothed by 0.1 eV, has a peak of 15 at 2.4 eV.", "Light of 589 nm lies above the direct gap, so the index there is the real part of a complex one, which we haven't tested and which can change fast with the wavelength. The mean index doesn't rise from 656 nm to 486, where it is 4.18 and 3.74, so it has no Abbe number.", "Sunlight (AM1.5G) offers 44.3 mA/cm² above the band gap of 1.09 eV, of which a film 500 nm thick on a mirror, with no reflection at its front, absorbs 36.8. With only the radiative loss of a perfect absorber with that gap, a film's efficiency would be 27.0%. That is as uncertain as the absorption near the edge.", "The shift exceeds the gap that it corrects, so the strength of the absorption near the edge is uncertain. Where that absorption is strong, the index is uncertain too, even at long wavelengths. In a magnet one shift for all transitions is crude, and those within an ion's own shell, which colour many such crystals, are missing. Local fields would lower the index and the absorption most for light polarised perpendicular to its layers. In our tests on four layered semiconductors, that index less the one within the layers was 0.2 to 0.6 too high, so a large birefringence may be half the real one, and a small one many times too small or of the wrong sign. If p, d or f levels of Te form a band edge, spin–orbit coupling mixes them, which can brighten a weak or forbidden transition, though not one that parity forbids, and can shrink the spread between polarisations.", "The remaining notes are on the crystal's structure and ground state.", "The crystal's relaxation began in space group P4mm with 12 atoms in the primitive cell, and didn't keep that symmetry.", "The ground state's band edges weren't searched for again with spin–orbit coupling, so its gap with that may be too wide."]}, "run_times": {"this_property": ["HSE06 single point with band energies (24 atoms, 25 k-points, bands at 6 k-points, spin-polarised): 2.1 min on 32 vCPUs (AMD EPYC).", "r²SCAN+rVV10 single point with independent-particle optics (24 atoms, 96 k-points, 48-point k-mesh for the optics, 357 bands, k·p interpolation between the k-points, spin-polarised): 7.6 min on 16 vCPUs (Intel Xeon).", "r²SCAN+rVV10 single point with independent-particle optics (24 atoms, 96 k-points, 1 k-point for the optics, 90 empty bands, spin-polarised): 3.9 min on 16 vCPUs (AMD EPYC).", "Together these used 4.2 vCPU-hours."]}}